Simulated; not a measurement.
{"material": "RhPb₂ on GaSb(110)", "family": "metallic compounds on III–V and II–VI semiconductors", "design": {"semiconductor": "GaSb", "face": "(110)", "contact": "RhPb2"}, "name": "RhPb₂ on GaSb(110)", "semiconductor": "GaSb", "semiconductor_face": "(110)", "contact": "RhPb2", "contact_structure": "relaxed from COD 1524519", "contact_space_group": "I4/mcm", "spin": "none, so any magnetic order is left out", "terminating_element": null, "segregated_element": null, "method": "Periodic cells of alternating semiconductor and contact, each with two interfaces and its own orientation of the contact, which takes the strain. The learned potential PET-MAD chose each cell's endings and arrangement. Our DFT code then relaxed all but the semiconductor's middle in r²SCAN (PAW, 480 eV). A barrier joins r²SCAN's Fermi level to the bulk's HSE06 band edges through the electrostatic potential in that middle, with spin–orbit coupling in the valence edge. It and the interface energy are means of the cell's two interfaces. The interface energy is against the bulk semiconductor and the strained contact, whose strain energy is the learned potential's, at the chemical potentials given, which are in the middle of any range that is left free, and against the pure element for any added atoms. That with no reservoir has each cell at the potentials that favour it least, of those that the two crystals allow. A relaxation has settled once its forces are under 0.12 eV/Å and the next step promises under 0.03 eV, or once they are under 0.35 eV/Å and two steps have gained under 0.03 eV.", "check_against_measurements": {"summary": "This method failed its comparison with measurements on such contacts. Against 47 published barriers of cleanly laid contacts on III–V crystals, nearly all pure metals and two on an antimony-covered face, it was 0.30 eV off (root mean square), and 0.19 eV too low on average. The difference between two contacts on one crystal was 0.22 eV off, which is worse than the 0.17 eV of predicting none, though the difference between two semiconductors under one metal did beat that. These compounds, the ordered alloys and interface energies are unchecked. So these values are this method's, and aren't known to be a real contact's.", "properties": {}}, "notes": ["with one cell, the barrier is that of the arrangement found, and another search could give a different one", "every interface is clean and at 0 K; the search lets the outer 3 to 4 Å of each crystal mix, which for a reactive metal can take up most or all of the contact, as that may be only 11 Å thick", "the search is short and can miss the lowest arrangement, and the barriers have no image lowering or band bending", "the k-mesh is shifted to leave out the zone's centre, so states at a band's very edge aren't sampled; a negative barrier means that the Fermi level lies in the band, and its size is rough", "VASP supplied the band edges' small steps from the k-mesh to the true extrema, and the spin–orbit shift"], "electron_barrier_eV": 0.34, "hole_barrier_eV": 0.19, "hse06_band_gap_eV": 0.54, "interface_energy_J_per_m2": 0.42, "interface_energy_with_no_reservoir_J_per_m2": 0.54, "values_are": "means over the cells", "cells_without_a_result": 0, "barrier_standard_error_eV": 0.14, "barrier_standard_error_is": "from the 0.14 eV by which such a contact's cells usually scatter", "chemical_potentials_against_the_elements_eV": {"Ga": -0.23, "Sb": -0.23, "Rh": -0.17, "Pb": -0.08}, "cells": [{"contact_face": "(100)", "contact_strains_percent": [4.2, -3.3], "area_angstrom2": 79.8, "formula": "Ga36Pb32Rh23Sb36", "electron_barrier_eV": 0.34, "hole_barrier_eV": 0.19, "interface_energy_J_per_m2": 0.42, "rough_electron_barriers_at_the_semiconductors_upper_and_lower_faces_from_the_field_in_its_middle_eV": [0.28, 0.41], "k_mesh": [4, 2, 1], "largest_force_eV_per_angstrom": 0.069, "relaxation_settled": true, "thickest_mixed_layer_angstrom": 1.5, "contact_atoms": 55, "contact_atoms_over_3.6_angstrom_from_the_semiconductors": 33, "structure_from_the_learned_potential": {"lattice_angstrom": [[0.0, 6.132, 0.0], [-13.008, 0.0, 0.0], [-5.458, -0.363, 40.606]], "species": ["Pb", "Pb", "Pb", "Pb", "Pb", "Pb", "Pb", "Pb", "Rh", "Rh", "Rh", "Rh", "Ga", "Rh", "Sb", "Ga", "Ga", "Rh", "Sb", "Sb", "Sb", "Ga", "Sb", "Ga", "Sb", "Ga", "Sb", "Ga", "Sb", "Ga", "Ga", "Sb", "Sb", "Sb", "Sb", "Ga", "Ga", "Ga", "Sb", "Sb", "Sb", "Ga", "Ga", "Ga", "Sb", "Sb", "Sb", "Ga", "Ga", "Ga", "Sb", "Sb", "Sb", "Ga", "Ga", "Ga", "Sb", "Sb", "Sb", "Ga", "Ga", "Ga", "Sb", "Sb", "Sb", "Ga", "Ga", "Ga", "Ga", "Ga", "Sb", "Sb", "Sb", "Ga", "Ga", "Sb", "Ga", "Ga", "Sb", "Sb", "Rh", "Sb", "Sb", "Sb", "Ga", "Rh", "Ga", "Ga", "Rh", "Rh", "Rh", "Pb", "Pb", "Pb", "Pb", "Pb", "Pb", "Pb", "Pb", "Rh", "Rh", "Rh", "Rh", "Pb", "Pb", "Pb", "Pb", "Pb", "Pb", "Pb", "Pb", "Rh", "Rh", "Rh", "Rh", "Pb", "Pb", "Pb", "Pb", "Pb", "Pb", "Pb", "Pb", "Rh", "Rh", "Rh", "Rh"], "cartesian_positions_angstrom": [[-2.089, 5.463, -16.067], [-6.413, 2.446, -15.986], [-8.613, 5.514, -15.846], [-12.865, 2.453, -15.824], [-5.278, 5.558, -14.906], [-11.756, 5.484, -14.766], [-3.295, 2.536, -14.666], [-9.626, 2.545, -14.512], [-1.204, 0.812, -13.931], [-7.412, 0.903, -13.846], [-7.222, 3.923, -13.764], [-1.0, 4.126, -13.712], [-2.924, 5.604, -12.78], [-5.328, 5.752, -12.248], [-5.89, 2.219, -12.099], [-12.857, 5.806, -12.06], [-7.95, 5.509, -11.989], [-3.48, 3.349, -12.008], [-10.4, 1.091, -11.967], [-1.013, 2.333, -11.886], [-4.622, 4.781, -9.937], [-10.86, 2.894, -9.932], [-8.738, 4.488, -9.697], [-2.297, 3.312, -9.697], [-12.958, 4.639, -9.667], [-6.587, 3.003, -9.634], [-2.163, 1.594, -7.646], [-4.277, 6.13, -7.618], [-10.81, 1.57, -7.604], [-8.699, 6.106, -7.588], [-12.962, 0.073, -7.542], [-6.493, 1.449, -7.54], [0.0, 4.599, -5.42], [-8.672, 4.599, -5.42], [-4.336, 4.599, -5.42], [-10.84, 3.066, -5.42], [-6.504, 3.066, -5.42], [-2.168, 3.066, -5.42], [-10.84, 1.533, -3.252], [-6.504, 1.533, -3.252], [-2.168, 1.533, -3.252], [-8.672, 0.0, -3.252], [-4.336, 0.0, -3.252], [0.0, 0.0, -3.252], [-8.672, 4.599, -1.084], [-4.336, 4.599, -1.084], [0.0, 4.599, -1.084], [-6.504, 3.066, -1.084], [-2.168, 3.066, -1.084], [-10.84, 3.066, -1.084], [-6.504, 1.533, 1.084], [-2.168, 1.533, 1.084], [-10.84, 1.533, 1.084], [-4.336, 0.0, 1.084], [0.0, 0.0, 1.084], [-8.672, 0.0, 1.084], [-4.336, 4.599, 3.252], [0.0, 4.599, 3.252], [-8.672, 4.599, 3.252], [-2.168, 3.066, 3.252], [-10.84, 3.066, 3.252], [-6.504, 3.066, 3.252], [-2.168, 1.533, 5.42], [-10.84, 1.533, 5.42], [-6.504, 1.533, 5.42], [0.0, 0.0, 5.42], [-8.672, 0.0, 5.42], [-4.336, 0.0, 5.42], [-6.5, 3.128, 7.514], [-10.804, 3.176, 7.516], [-0.059, 4.505, 7.536], [-4.326, 4.626, 7.611], [-8.641, 4.692, 7.626], [-2.229, 2.948, 7.707], [-12.971, 6.048, 9.632], [-10.819, 1.547, 9.632], [-8.51, 0.174, 9.784], [-4.489, 6.105, 9.833], [-6.264, 2.037, 9.947], [-2.186, 1.368, 9.95], [-6.637, 5.957, 11.36], [-8.383, 4.011, 11.581], [-4.806, 4.052, 11.704], [-11.93, 5.061, 11.901], [-11.704, 2.015, 12.048], [-9.591, 0.18, 12.172], [-1.691, 2.019, 12.575], [-7.553, 1.572, 12.828], [-6.606, 3.747, 13.603], [-12.94, 3.451, 13.644], [-12.95, 0.524, 13.685], [-2.262, 5.068, 14.072], [-4.182, 2.067, 14.384], [-10.571, 2.015, 14.637], [-8.7, 5.244, 14.64], [-5.213, 5.157, 15.581], [-11.89, 5.103, 15.78], [-7.491, 2.194, 15.83], [-1.111, 2.039, 15.796], [-3.225, 0.518, 16.872], [-9.685, 0.559, 16.917], [-3.206, 3.58, 16.813], [-9.73, 3.631, 16.902], [-11.894, 2.059, 17.98], [-5.31, 2.078, 17.971], [-1.073, 5.12, 17.925], [-7.462, 5.145, 17.93], [-2.12, 2.058, 19.1], [-8.594, 2.096, 19.111], [-4.284, 5.118, 19.062], [-10.806, 5.145, 19.095], [-6.436, 3.609, 20.244], [-12.968, 3.598, 20.208], [-6.43, 0.553, 20.202], [-12.968, 0.53, 20.216], [-2.115, 5.115, 21.361], [-8.609, 5.164, 21.304], [-4.282, 2.056, 21.374], [-10.792, 2.089, 21.317], [-5.316, 5.124, 22.436], [-11.91, 5.15, 22.443], [-7.494, 2.087, 22.495], [-1.04, 2.044, 22.459], [-9.706, 0.599, 23.574], [-3.211, 0.528, 23.63], [-9.722, 3.635, 23.581], [-3.163, 3.55, 23.62]]}, "structure_relaxed_in_r2scan": {"lattice_angstrom": [[0.0, 6.132, 0.0], [-13.008, 0.0, 0.0], [-5.483, -0.369, 40.545]], "species": ["Pb", "Pb", "Pb", "Pb", "Pb", "Pb", "Pb", "Pb", "Rh", "Rh", "Rh", "Rh", "Ga", "Rh", "Sb", "Ga", "Ga", "Rh", "Sb", "Sb", "Sb", "Ga", "Sb", "Ga", "Sb", "Ga", "Sb", "Ga", "Sb", "Ga", "Ga", "Sb", "Sb", "Sb", "Sb", "Ga", "Ga", "Ga", "Sb", "Sb", "Sb", "Ga", "Ga", "Ga", "Sb", "Sb", "Sb", "Ga", "Ga", "Ga", "Sb", "Sb", "Sb", "Ga", "Ga", "Ga", "Sb", "Sb", "Sb", "Ga", "Ga", "Ga", "Sb", "Sb", "Sb", "Ga", "Ga", "Ga", "Ga", "Ga", "Sb", "Sb", "Sb", "Ga", "Ga", "Sb", "Ga", "Ga", "Sb", "Sb", "Rh", "Sb", "Sb", "Sb", "Ga", "Rh", "Ga", "Ga", "Rh", "Rh", "Rh", "Pb", "Pb", "Pb", "Pb", "Pb", "Pb", "Pb", "Pb", "Rh", "Rh", "Rh", "Rh", "Pb", "Pb", "Pb", "Pb", "Pb", "Pb", "Pb", "Pb", "Rh", "Rh", "Rh", "Rh", "Pb", "Pb", "Pb", "Pb", "Pb", "Pb", "Pb", "Pb", "Rh", "Rh", "Rh", "Rh"], "cartesian_positions_angstrom": [[-2.038, 5.437, -16.081], [-6.394, 2.451, -16.0], [-8.586, 5.496, -15.862], [-12.85, 2.436, -15.84], [-5.242, 5.553, -14.923], [-11.775, 5.471, -14.793], [-3.276, 2.539, -14.638], [-9.565, 2.519, -14.449], [-1.191, 0.81, -13.934], [-7.367, 0.876, -13.9], [-7.168, 3.945, -13.746], [-0.995, 4.078, -13.713], [-2.894, 5.6, -12.81], [-5.3, 5.769, -12.273], [-5.916, 2.221, -12.11], [-12.881, 5.77, -12.067], [-7.96, 5.568, -11.995], [-3.502, 3.38, -11.988], [-10.474, 1.122, -11.931], [-1.008, 2.308, -11.852], [-4.66, 4.805, -9.931], [-10.887, 2.922, -9.905], [-8.745, 4.491, -9.706], [-2.334, 3.304, -9.696], [-12.995, 4.643, -9.664], [-6.585, 2.991, -9.645], [-2.173, 1.596, -7.636], [-4.279, 6.129, -7.61], [-10.816, 1.569, -7.6], [-8.7, 6.103, -7.596], [-12.975, 0.079, -7.537], [-6.501, 1.454, -7.545], [0.0, 4.599, -5.42], [-8.672, 4.599, -5.42], [-4.336, 4.599, -5.42], [-10.84, 3.066, -5.42], [-6.504, 3.066, -5.42], [-2.168, 3.066, -5.42], [-10.84, 1.533, -3.252], [-6.504, 1.533, -3.252], [-2.168, 1.533, -3.252], [-8.672, 0.0, -3.252], [-4.336, 0.0, -3.252], [0.0, 0.0, -3.252], [-8.672, 4.599, -1.084], [-4.336, 4.599, -1.084], [0.0, 4.599, -1.084], [-6.504, 3.066, -1.084], [-2.168, 3.066, -1.084], [-10.84, 3.066, -1.084], [-6.504, 1.533, 1.084], [-2.168, 1.533, 1.084], [-10.84, 1.533, 1.084], [-4.336, 0.0, 1.084], [0.0, 0.0, 1.084], [-8.672, 0.0, 1.084], [-4.336, 4.599, 3.252], [0.0, 4.599, 3.252], [-8.672, 4.599, 3.252], [-2.168, 3.066, 3.252], [-10.84, 3.066, 3.252], [-6.504, 3.066, 3.252], [-2.168, 1.533, 5.42], [-10.84, 1.533, 5.42], [-6.504, 1.533, 5.42], [0.0, 0.0, 5.42], [-8.672, 0.0, 5.42], [-4.336, 0.0, 5.42], [-6.5, 3.137, 7.518], [-10.815, 3.174, 7.531], [-0.074, 4.507, 7.526], [-4.324, 4.64, 7.622], [-8.645, 4.7, 7.63], [-2.239, 2.939, 7.715], [-12.975, 6.025, 9.635], [-10.837, 1.55, 9.658], [-8.529, 0.165, 9.793], [-4.487, 6.114, 9.867], [-6.195, 2.064, 9.948], [-2.172, 1.379, 9.969], [-6.672, 5.99, 11.377], [-8.352, 3.994, 11.537], [-4.831, 4.079, 11.724], [-11.946, 5.042, 11.9], [-11.788, 1.987, 12.055], [-9.594, 0.154, 12.136], [-1.702, 1.999, 12.609], [-7.598, 1.602, 12.842], [-6.617, 3.744, 13.631], [-12.95, 3.449, 13.659], [-12.974, 0.494, 13.711], [-2.3, 5.049, 14.046], [-4.159, 2.015, 14.398], [-10.56, 1.987, 14.615], [-8.697, 5.251, 14.634], [-5.226, 5.132, 15.608], [-11.893, 5.081, 15.794], [-7.455, 2.169, 15.839], [-1.104, 2.029, 15.795], [-3.228, 0.525, 16.882], [-9.644, 0.56, 16.895], [-3.17, 3.596, 16.787], [-9.722, 3.603, 16.861], [-11.89, 2.046, 17.942], [-5.285, 2.101, 17.968], [-1.062, 5.125, 17.918], [-7.469, 5.134, 17.914], [-2.103, 2.07, 19.089], [-8.576, 2.088, 19.092], [-4.288, 5.122, 19.05], [-10.824, 5.126, 19.07], [-6.435, 3.592, 20.209], [-12.984, 3.585, 20.226], [-6.436, 0.532, 20.149], [-12.971, 0.534, 20.182], [-2.111, 5.126, 21.324], [-8.604, 5.16, 21.274], [-4.298, 2.046, 21.343], [-10.792, 2.09, 21.272], [-5.307, 5.114, 22.38], [-11.89, 5.172, 22.391], [-7.51, 2.084, 22.448], [-1.05, 2.042, 22.435], [-9.684, 0.598, 23.57], [-3.208, 0.524, 23.609], [-9.736, 3.628, 23.561], [-3.16, 3.538, 23.615]]}}], "notes_on_the_results": {"notes": ["the search could add or remove atoms at the chemical potentials given, as if from a reservoir, and the interface energy includes what that gained; had the two crystals been their only source, with pure elements left over, the same cells would give 0.54 J/m², or less if those elements reacted in turn", "the calculated gap is 0.2 to 0.4 eV narrower than the measured one"]}, "run_times": ["structure search with the learned potential PET-MAD (127 atoms): 662 s on 16 vCPUs (AMD EPYC).", "r²SCAN relaxation in our DFT code (127 atoms): 116 s on 16 vCPUs (AMD EPYC).", "r²SCAN single point in our DFT code (127 atoms): 587 s on 16 vCPUs (AMD EPYC)."]}